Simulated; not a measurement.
{"formula": "Sr2AgBi", "space_group": "Fm-3m", "property": "Seebeck coefficient against doping and temperature", "of": {"carriers": "electrons"}, "method": {"name": "Boltzmann equation at a constant relaxation time, on HSE06's bands with spin–orbit coupling, as our own script fitted them to its levels and r²SCAN's", "program": "The DFT code and BoltzTraP2 26.3.1", "known_error": "In our tests on five undoped semimetals at 300 K, it had the wrong sign in two, and missed the measured coefficients by 8 to 79 μV/K, while it gave another, Fe₂VAl, a false gap of about 1 eV. In later tests with the DFT code on ScAs and WSi₂, whose bands overlap by over 1 eV, it had the right signs, and missed their small coefficients by up to 7 μV/K. In our tests on 16 doped crystals with gaps under 1 eV in r²SCAN, it missed 66 measured coefficients by 20 μV/K in the median, and nine in ten by under 70."}, "notes": ["BoltzTraP2 interpolated the bands from 411 k-points that symmetry leaves distinct, and misses further points near the edges by about 2 meV.", "Each mass is that of one parabolic band with as many electrons and the same conductivity or Seebeck coefficient. Those are of the electrons alone, and count the undoped crystal's own among them.", "While one sign of carrier conducts, the coefficient depends on how the relaxation time changes with energy, and not on its length. The second set of values has scattering in proportion to the density of states, which in doped crystals missed measurements by more, nearly always falling short, and sometimes had the wrong sign.", "The highest power factor is sought among the dopings of 10¹⁷ to 10²¹ per cm³ that give the coefficient the carriers' own sign, and leave the Fermi level within 0.5 eV of the gap.", "Doping only moves the Fermi level in the static crystal's bands, which is crude at 10²¹ per cm³. Phonon drag and polarons are left out, and whether the crystal can be so doped or so heated isn't calculated."], "caution": "Some of these results are doubtful; see the notes after them.", "values": {"net_doping_per_cm3": [1e+18, 1e+19, 1e+20, 1e+21], "seebeck_coefficient_microvolt_per_K": {"300 K": [-51, -193, -164, -56], "600 K": [-47, -81, -203, -93], "900 K": [-40, -52, -146, -123]}, "seebeck_coefficient_with_scattering_by_density_of_states_microvolt_per_K": {"300 K": [110, 79, -99, -31], "600 K": [65, 62, -19, -52], "900 K": [47, 45, 18, -61]}, "conductivity_over_relaxation_time_1e18_per_ohm_m_s": {"300 K": [2.2, 2.8, 17, 150], "600 K": [9.4, 9.6, 18, 140], "900 K": [21, 21, 26, 130]}, "undoped_seebeck_coefficient_microvolt_per_K": {"300 K": -30, "600 K": -44, "900 K": -39}, "undoped_seebeck_coefficient_with_scattering_by_density_of_states_microvolt_per_K": {"300 K": 109, "600 K": 65, "900 K": 47}, "undoped_conductivity_over_relaxation_time_1e18_per_ohm_m_s": {"300 K": 2.2, "600 K": 9.4, "900 K": 21}, "undoped_carriers_of_each_sign_per_cm3": {"300 K": 5e+18, "600 K": 2.6e+19, "900 K": 6.9e+19}, "fermi_level_above_the_conduction_band_bottom_eV": {"300 K": [-0.05, -0.03, 0.04, 0.21], "600 K": [-0.08, -0.07, 0.0, 0.19], "900 K": [-0.1, -0.1, -0.05, 0.17]}, "conductivity_mass_in_electron_masses": {"300 K": [0.16, 0.16, 0.16, 0.19], "600 K": [0.17, 0.17, 0.18, 0.21], "900 K": [0.19, 0.19, 0.2, 0.22]}, "seebeck_mass_in_electron_masses": {"300 K": [1.5, 1.5, 1.5, 1.9], "600 K": [1.6, 1.6, 1.6, 1.7], "900 K": [1.6, 1.6, 1.6, 1.6]}, "highest_power_factor_over_relaxation_time_1e10_W_per_m_K2_s": {"300 K": 49, "600 K": 140, "900 K": 200}, "doping_at_that_power_factor_per_cm3": {"300 K": 2e+20, "600 K": 5e+20, "900 K": 7e+20}, "seebeck_coefficient_at_that_power_factor_microvolt_per_K": {"300 K": -123, "600 K": -132, "900 K": -142}, "gap_of_these_bands_eV": 0.04}, "structure": {"cell": {"a": 7.978}, "sites": [["Sr", "8c", 0.25, 0.25, 0.25], ["Ag", "4a", 0, 0, 0], ["Bi", "4b", 0.5, 0.5, 0.5]], "relaxed_in": "r²SCAN+rVV10", "starting_structure": "a calculated one from the Alexandria database"}, "ground_state": {"method": "r²SCAN+rVV10", "program": "dft", "energy_above_hull_meV_per_atom": 78, "magnetic_order": "none"}, "notes_on_the_results": {"notes": ["The bands are r²SCAN's, corrected by a fit to HSE06's own levels at 70 k-points. Near the edges the fit misses a point that is left out of it by about 10 meV, on average.", "The bands have a gap of 0.04 eV, against a gap of 0.05 eV in r²SCAN with spin–orbit coupling. A narrow gap or an overlap can change much with the method, and these results with it.", "Within 0.3 eV of their bottom, the conduction bands have minima at L (4 valleys) and at a point near k = (0.41, 0.01, 0.01) (6 valleys). Here k is in the reciprocal axes of the conventional cell. Near the conduction band's bottom the fit misses one of HSE06's own levels by 60 meV, so a valley there may be only the fit's, and the electrons' masses and coefficients may be well off. Valleys with a barrier of under 15 meV between them count as one.", "The undoped crystal's own electrons and holes change the coefficient by 10 μV/K or more up to 10¹⁹ per cm³ at 300 K, up to 10²⁰ at 600 K and up to 10²⁰ at 900 K, and the second set's often at heavier doping and lower temperature too. Those values hang on the gap, and on giving electrons and holes the same relaxation time.", "The undoped values hang on the gap, and the coefficient above all on the assumption that electrons and holes have the same relaxation time. At 300, 600 and 900 K the two sets disagree even in its sign, so the bands alone don't settle it.", "The remaining notes are on the crystal's structure and ground state.", "In r²SCAN+rVV10, a gap as narrow as this crystal's is often half the real one, or less."]}, "run_times": {"this_property": ["r²SCAN single point, 2 runs (4 atoms): 5 s (4×4×4 k-mesh) and 6 s (7×7×7 k-mesh) on 4 vCPUs (AMD EPYC).", "r²SCAN single point with band energies, 4 runs (4 atoms, 6×6×6 k-mesh): from 6 s (bands at 26 k-points) to 8 s (bands at 47 k-points) on 4 vCPUs (AMD EPYC), summing to 28 s.", "r²SCAN+SOC single point with band energies, 6 runs (4 atoms, 5×5×5 k-mesh): from 17 s (bands at 5 k-points) to 48 s (bands at 68 k-points) on 4 vCPUs (Intel Xeon), summing to 3.1 min.", "r²SCAN+SOC single point with band energies, 2 runs (4 atoms, 5×5×5 k-mesh): 7 s (bands at 199 k-points) and 39 s (bands at 122 k-points) on 16 vCPUs.", "Gaussian-process model of a hybrid's correction to the bands, 4 runs: 2 to 4 s each on 4 vCPUs (Intel Xeon), summing to 12 s.", "HSE06+SOC single point with band energies, 3 runs (4 atoms, 4×4×4 k-mesh, light settings): from 47 s to 84 s (both of those: bands at 19 k-points) on 16 vCPUs (Intel Xeon), summing to 3.1 min.", "BoltzTraP2, band interpolation and Boltzmann transport (4 atoms, 4 bands, 411 irreducible k-points): 13 s on 4 vCPUs (Intel Xeon).", "BoltzTraP2, band interpolation and search for valleys (4 atoms, 4 bands, 411 irreducible k-points): 21 s on 4 vCPUs (Intel Xeon).", "Together these used 80 vCPU-minutes."]}}